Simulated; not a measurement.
{"material": "amorphous SiO₂/largely crystalline HfO₂ with an oxide layer of 75% Mg and 25% Ca", "family": "dipole layers between amorphous silica and largely crystalline hafnia", "design": {"dopant": "Mg", "codopant": "Ca", "share": 25}, "added_cations_1e14_per_cm2": {"Ca": 1.81, "Mg": 5.44}, "method": "Learned potentials made this structure. NEP89 quenched the two films, and PET-MAD relaxed them, and then, with every mass set to 25 u, melted the middle of the stack at 5000 K, held it at 3200 K for 4.5 ps, cooled it to 1400 K in 9 ps and then to 100 K, and relaxed it. r²SCAN at 500 eV (PAW, Γ point, dipole correction) then relaxed it for up to 12 steps, towards 0.12 eV/Å. Atoms tagged 0 stayed where the potentials put them, and those tagged 2 moved as one body. The undoped stacks' and crystalline oxides' values were calculated beforehand in the DFT code, with the same PAW files. A threshold shift is the vacuum step of a blank, which is the same stack with a layer of HfO₂, less this stack's.", "check_against_measurements": "This method missed its check: for six elements, differences between mean shifts were 0.32 V off, where 0.25 was allowed and predicting no change gives 0.44. That supports a large change's direction, and not its size. The other quantities are unchecked. No measured shift was compared for Ca.", "limits": "There is no silicon channel, gate metal or fixed charge, and the layer was put at the interface by hand. The potentials have no explicit long-range electrostatics. PET-MAD's energies favour large dipoles more than r²SCAN's do, so it probably exaggerates differences between layers. The slab's free faces can set its gap. The melt's height is fixed by an assumed volume for each oxide, which the added thickness mostly repeats.", "note": "This is one small glass. Its step scatters from glass to glass by 0.6 to 1.2 V, depending on the layer, so only the mean of many is a prediction. A state's shares are as the DFT code divides it among the atoms, and another division would give other shares.", "zero_of_the_shifts": "The blank only adds HfO₂ to HfO₂, which should shift nothing, yet its vacuum step lies 0.26 ± 0.05 V from that of the stack with no layer, for an unknown cause. So the zero of these shifts is unsure by about that much, and those from the blank were mostly more negative than the measured ones.", "threshold_shift_of_all_cells_V": {"mean": -0.391, "standard_error": 0.074, "cells": 128, "mean_from_the_stack_with_no_layer": -0.126}, "r2SCAN": {"vacuum_step_hafnia_less_silica_eV": 0.712, "slab_gap_eV": 1.974, "highest_filled_state_shares": {"O": 0.95, "Si": 0.0, "Hf": 0.05, "Mg": 0.0, "Ca": 0.0}, "lowest_empty_state_shares": {"O": 0.47, "Si": 0.53, "Hf": 0.0, "Mg": 0.0, "Ca": 0.0}, "threshold_shift_V": -2.503, "largest_force_left_eV_per_angstrom": 0.103, "dopants": {"Ca": {"effective_coordination_number": 4.05, "oxygen_bond_angstrom": 2.394, "share_of_its_oxygens_on_Si": 0.6, "share_of_its_oxygens_on_Hf": 0.4}, "Mg": {"effective_coordination_number": 4.2, "oxygen_bond_angstrom": 2.035, "share_of_its_oxygens_on_Si": 0.4, "share_of_its_oxygens_on_Hf": 0.65}}, "Si_O_Si_bridges": 42, "oxygens_on_one_Si": 11, "O_O_bonds": 0}, "structure_from_the_learned_potentials": {"cell_angstrom": [10.5, 10.5, 28.0], "elements": "O O Si O Si O Si O O O O Si O Si O O Si O O O O O O Si O O O O Si O O O Si Si Si O O Si O O Si O Si O O Si Si O O Si O Si Si O Si Si O O O O O O O O O O O Si O O Si Si Hf O O Hf O Hf Hf O O O O O O Hf O Hf O O O O O Hf Hf O Hf Hf O O Hf Hf O O Hf Hf Hf O O Hf O Hf O O O O O O Hf Hf O O O Hf O Hf O O O O O O O O O O O O Hf O O O Hf Hf Mg O Mg Ca Mg O Mg Mg O O O Ca O O O Mg", "tags": "1110001100010010101011111100111101111010010011000101000010111001101101012222221122122222112122221221112112112121112222121212112111211111211211211111111111111111", "positions_angstrom": [[7.993, 0.284, 14.772], [3.466, 5.265, 10.175], [10.271, 5.584, 12.099], [10.055, 2.446, 8.932], [4.059, 4.326, 5.982], [10.076, 6.903, 7.774], [2.894, 5.367, 11.753], [7.455, 0.965, 12.3], [9.13, 8.247, 5.896], [6.52, 6.773, 7.737], [8.006, 0.011, 5.828], [4.618, 9.461, 10.482], [5.602, 4.932, 5.916], [1.937, 6.441, 5.674], [1.308, 7.42, 9.673], [5.473, 0.71, 6.565], [7.479, 4.986, 11.853], [7.048, 4.171, 7.969], [7.348, 6.566, 11.452], [9.766, 10.467, 7.68], [8.932, 0.465, 10.168], [5.643, 8.325, 9.927], [4.672, 0.562, 9.992], [3.139, 0.466, 9.278], [4.756, 3.224, 9.194], [9.966, 7.066, 11.409], [3.003, 5.303, 5.136], [2.064, 6.485, 7.3], [8.72, 0.13, 11.75], [6.556, 4.946, 13.148], [1.953, 3.397, 9.324], [5.937, 7.956, 13.658], [3.913, 1.186, 6.409], [8.498, 7.652, 11.07], [6.243, 3.704, 9.258], [4.325, 9.328, 12.065], [3.195, 6.868, 12.308], [9.46, 9.825, 6.19], [6.806, 4.0, 10.667], [7.665, 1.368, 8.022], [1.809, 9.397, 5.932], [8.227, 7.837, 9.488], [6.841, 5.403, 6.914], [6.835, 9.361, 7.941], [8.356, 9.048, 11.838], [0.884, 2.359, 9.983], [6.793, 7.977, 8.796], [0.389, 10.054, 5.406], [3.007, 0.001, 5.699], [4.889, 9.217, 13.659], [3.948, 2.685, 5.69], [3.329, 4.156, 9.019], [1.074, 7.456, 8.135], [0.328, 6.162, 5.369], [9.141, 1.09, 8.696], [9.542, 6.713, 6.247], [1.421, 1.698, 14.08], [3.537, 4.511, 7.463], [3.831, 4.459, 12.696], [5.515, 0.174, 13.929], [9.043, 4.618, 11.621], [3.166, 1.264, 7.854], [1.465, 8.93, 7.495], [0.538, 2.54, 11.533], [3.166, 9.34, 9.67], [2.218, 7.992, 5.17], [10.109, 0.388, 12.554], [6.904, 1.023, 13.863], [8.254, 5.712, 6.134], [1.73, 0.933, 9.938], [6.946, 0.243, 7.071], [0.17, 1.905, 13.072], [9.885, 8.795, 22.426], [2.881, 2.298, 20.857], [8.13, 4.702, 22.853], [8.133, 0.888, 21.338], [9.879, 2.3, 20.855], [4.632, 0.888, 21.341], [4.48, 4.947, 17.158], [8.188, 8.721, 18.378], [2.881, 7.546, 20.841], [1.133, 9.94, 22.858], [8.249, 2.808, 17.114], [8.136, 9.944, 22.859], [9.883, 5.018, 21.038], [6.383, 8.797, 22.43], [6.381, 10.272, 21.049], [1.134, 6.133, 21.321], [9.541, 2.77, 13.761], [8.068, 6.261, 19.226], [4.629, 9.943, 22.864], [1.131, 8.664, 18.281], [9.888, 7.546, 20.838], [2.883, 3.551, 22.439], [6.382, 3.554, 22.434], [8.13, 2.258, 22.81], [2.769, 1.906, 18.461], [9.881, 3.552, 22.437], [9.884, 10.272, 21.042], [9.925, 6.314, 17.371], [6.786, 6.981, 15.39], [8.078, 4.823, 17.689], [4.634, 2.256, 22.814], [6.57, 2.515, 14.343], [6.467, 1.954, 18.549], [1.133, 0.887, 21.337], [9.892, 1.938, 18.324], [1.196, 6.261, 19.248], [1.133, 7.497, 22.797], [9.923, 7.734, 18.784], [1.133, 4.696, 22.854], [1.112, 4.781, 17.742], [3.079, 0.633, 16.984], [4.645, 6.348, 19.187], [6.383, 5.019, 21.033], [8.136, 7.504, 22.792], [6.378, 2.299, 20.854], [2.884, 5.016, 21.04], [2.86, 7.667, 18.746], [8.133, 6.137, 21.319], [3.004, 3.991, 18.277], [4.634, 4.7, 22.855], [8.186, 1.184, 19.243], [2.882, 8.794, 22.429], [1.096, 1.115, 19.233], [6.247, 7.683, 18.645], [1.128, 2.253, 22.811], [3.894, 3.629, 15.759], [4.858, 6.027, 15.13], [6.421, 0.549, 17.139], [6.385, 7.549, 20.84], [4.506, 8.808, 18.423], [2.963, 6.455, 17.123], [6.368, 6.202, 17.258], [9.887, 4.03, 18.51], [6.104, 3.872, 18.023], [4.636, 7.503, 22.792], [1.164, 7.97, 15.166], [8.025, 9.89, 16.554], [2.883, 10.271, 21.045], [8.112, 5.244, 15.685], [4.643, 1.326, 19.167], [4.633, 6.135, 21.32], [10.244, 6.666, 15.373], [5.051, 3.766, 14.156], [10.021, 5.863, 13.623], [8.274, 3.25, 15.093], [1.29, 10.266, 15.922], [4.977, 6.275, 13.095], [1.047, 4.996, 15.758], [3.008, 7.216, 15.279], [1.961, 3.144, 15.351], [9.761, 0.326, 17.02], [3.779, 8.991, 14.805], [6.259, 8.57, 16.505], [1.718, 8.407, 11.443], [1.272, 5.131, 11.728], [1.129, 2.671, 17.174], [8.615, 8.01, 15.503], [4.714, 10.024, 16.807]]}, "structure_after_r2SCAN": {"cell_angstrom": [10.5, 10.5, 28.0], "elements": "O O Si O Si O Si O O O O Si O Si O O Si O O O O O O Si O O O O Si O O O Si Si Si O O Si O O Si O Si O O Si Si O O Si O Si Si O Si Si O O O O O O O O O O O Si O O Si Si Hf O O Hf O Hf Hf O O O O O O Hf O Hf O O O O O Hf Hf O Hf Hf O O Hf Hf O O Hf Hf Hf O O Hf O Hf O O O O O O Hf Hf O O O Hf O Hf O O O O O O O O O O O O Hf O O O Hf Hf Mg O Mg Ca Mg O Mg Mg O O O Ca O O O Mg", "tags": "1110001100010010101011111100111101111010010011000101000010111001101101012222221122122222112122221221112112112121112222121212112111211111211211211111111111111111", "positions_angstrom": [[8.012, -0.024, 14.446], [3.523, 5.195, 10.138], [10.274, 5.322, 11.889], [10.055, 2.446, 8.932], [4.059, 4.326, 5.982], [10.076, 6.903, 7.774], [2.948, 5.152, 11.716], [7.394, 0.738, 12.092], [9.13, 8.247, 5.896], [6.52, 6.773, 7.737], [8.006, 0.011, 5.828], [4.548, 9.367, 10.411], [5.602, 4.932, 5.916], [1.937, 6.441, 5.674], [1.317, 7.465, 9.679], [5.473, 0.71, 6.565], [7.595, 4.697, 11.62], [7.048, 4.171, 7.969], [7.398, 6.278, 11.173], [9.766, 10.467, 7.68], [8.93, 0.344, 10.092], [5.671, 8.291, 9.937], [4.588, 0.509, 10.065], [3.117, 0.387, 9.23], [4.766, 3.112, 9.089], [9.978, 6.843, 11.296], [3.003, 5.303, 5.136], [2.064, 6.485, 7.3], [8.715, -0.078, 11.653], [6.716, 4.686, 12.942], [1.996, 3.316, 9.301], [5.959, 7.744, 13.388], [3.913, 1.186, 6.409], [8.522, 7.454, 10.956], [6.291, 3.451, 9.156], [4.152, 9.091, 11.953], [3.245, 6.584, 12.43], [9.46, 9.825, 6.19], [6.87, 3.61, 10.578], [7.665, 1.368, 8.022], [1.809, 9.397, 5.932], [8.256, 7.822, 9.41], [6.841, 5.403, 6.914], [6.835, 9.361, 7.941], [8.395, 8.827, 11.77], [0.915, 2.273, 9.926], [6.793, 7.977, 8.796], [0.389, 10.054, 5.406], [3.007, 0.001, 5.699], [4.865, 8.958, 13.488], [3.948, 2.685, 5.69], [3.37, 4.074, 8.997], [1.074, 7.456, 8.135], [0.328, 6.162, 5.369], [9.141, 1.09, 8.696], [9.542, 6.713, 6.247], [1.482, 1.416, 13.885], [3.537, 4.511, 7.463], [3.902, 4.154, 12.515], [5.474, -0.073, 13.742], [9.138, 4.361, 11.225], [3.166, 1.264, 7.854], [1.465, 8.93, 7.495], [0.615, 2.41, 11.477], [3.224, 9.246, 9.43], [2.218, 7.992, 5.17], [10.136, 0.175, 12.394], [6.871, 0.766, 13.662], [8.254, 5.712, 6.134], [1.681, 0.818, 9.825], [6.946, 0.243, 7.071], [0.21, 1.665, 12.937], [10.017, 8.572, 22.052], [3.014, 2.075, 20.484], [8.262, 4.479, 22.479], [8.266, 0.665, 20.964], [10.012, 2.077, 20.481], [4.764, 0.665, 20.967], [4.589, 4.762, 16.902], [8.31, 8.496, 18.045], [3.014, 7.323, 20.467], [1.265, 9.717, 22.484], [8.308, 2.574, 16.831], [8.268, 9.721, 22.485], [10.016, 4.796, 20.664], [6.516, 8.574, 22.056], [6.514, 10.05, 20.675], [1.267, 5.91, 20.947], [9.565, 2.523, 13.586], [8.252, 6.055, 18.865], [4.762, 9.72, 22.49], [1.248, 8.428, 17.792], [10.02, 7.323, 20.464], [3.016, 3.328, 22.065], [6.515, 3.332, 22.06], [8.263, 2.035, 22.436], [2.9, 1.732, 18.125], [10.014, 3.329, 22.063], [10.017, 10.05, 20.669], [10.091, 6.109, 16.979], [6.893, 6.765, 15.122], [8.16, 4.6, 17.396], [4.767, 2.033, 22.44], [6.586, 2.256, 14.162], [6.6, 1.744, 18.207], [1.266, 0.664, 20.963], [10.019, 1.734, 18.005], [1.314, 6.068, 18.871], [1.265, 7.274, 22.423], [10.052, 7.5, 18.418], [1.266, 4.473, 22.481], [1.222, 4.594, 17.356], [3.176, 0.444, 16.647], [4.732, 6.13, 18.801], [6.515, 4.796, 20.659], [8.268, 7.281, 22.418], [6.511, 2.076, 20.48], [3.017, 4.793, 20.667], [2.978, 7.449, 18.373], [8.266, 5.914, 20.945], [3.089, 3.836, 17.991], [4.767, 4.477, 22.481], [8.315, 0.933, 18.875], [3.015, 8.572, 22.055], [1.228, 0.897, 18.856], [6.359, 7.519, 18.317], [1.261, 2.03, 22.437], [3.982, 3.369, 15.563], [5.038, 5.682, 14.84], [6.531, 0.325, 16.808], [6.517, 7.326, 20.466], [4.613, 8.61, 18.117], [3.057, 6.26, 16.728], [6.493, 6.019, 16.978], [9.995, 3.829, 18.136], [6.207, 3.677, 17.721], [4.769, 7.28, 22.418], [1.184, 7.689, 14.424], [8.142, 9.685, 16.268], [3.015, 10.048, 20.671], [8.182, 5.021, 15.422], [4.766, 1.12, 18.795], [4.766, 5.912, 20.946], [10.311, 6.418, 14.987], [5.139, 3.567, 14.002], [9.793, 5.447, 13.378], [8.28, 3.05, 14.841], [1.417, 9.945, 15.706], [5.158, 6.0, 12.854], [1.213, 4.825, 15.34], [3.01, 6.834, 14.793], [2.106, 2.867, 15.071], [9.881, 0.127, 16.665], [3.805, 8.686, 14.659], [6.364, 8.362, 16.199], [1.619, 8.141, 11.699], [1.325, 4.991, 11.636], [1.244, 2.507, 16.851], [8.726, 7.778, 15.201], [4.8, 9.822, 16.498]]}, "run_times": ["melt and quench of 2 cells with the learned potential PET-MAD, 64 runs (160 atoms): 2,763 to 6,867 s each on 4 vCPUs (AMD EPYC).", "r²SCAN relaxation, 128 runs (160 atoms): 96 to 1,149 s each on 16 vCPUs (AMD EPYC, Intel Xeon).", "HSE06 single point, 4 runs (160 atoms): 396 to 776 s each on 16 vCPUs (AMD EPYC, Intel Xeon)."]}